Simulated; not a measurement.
{"formula": "Ta3SeI4Br3", "space_group": "P3m1", "property": "relaxed structure and formation energy", "method": {"name": "r²SCAN+rVV10", "program": "our DFT code", "known_error": "On layered crystals in our tests, it missed measured formation enthalpies by 0.08 eV per atom and volumes by 1.9% on average. Its competing phases and elements may have used any of our builds. Put on one zero, their energies agreed within 0.13 meV per atom in nine of ten, but about one magnetic run in fifty ended in another state."}, "notes": ["A learned potential took the relaxation's first steps, and DFT finished it. No distortion of lower symmetry was looked for, except any that an order of spins or orbitals brings, so the crystal may be unstable against one.", "The values with spin–orbit coupling rest on a further run, with no atom moved. All the others leave it out. In our tests on six compounds, our DFT code and VASP differed by 0.01 eV per atom on average in the coupling's effect on the formation energy.", "The hull is built from a list of measured and predicted phases of these elements, in the same method. Most of those were relaxed by a learned potential and then loosely by DFT, which in a few left the potential's cell as it was.", "In our tests the cohesive energies of 22 transition metals missed by 0.4 eV per atom on average, and a compound carries its elements' errors in proportion.", "A label such as I1 counts that element's sites, in the structure's order.", "The formation energy is relative to bcc Ta, trigonal Se, solid I₂ and solid Br₂.", "Our list of phases has no other structure of this formula, so none was compared."], "caution": "Some of these results are doubtful; see the notes after them.", "structure": {"cell": {"a": 7.434, "c": 6.634}, "sites": [["Ta", "3d", 0.1293, 0.8707, 0], ["Se", "1a", 0, 0, 0.2865], ["I", "1b", "1/3", "2/3", 0.7729], ["I", "3d", 0.5026, 0.4974, 0.2337], ["Br", "3d", 0.8353, 0.1647, 0.7469]], "relaxed_in": "r²SCAN+rVV10", "before_relaxation": {"source": "a calculated one, made by putting other elements into a structure from the Materials Project or the Crystallography Open Database and relaxing it with the learned potential PET-OMat", "space_group": "P3m1", "cell": {"a": 7.52, "c": 7.253}, "sites": [["Ta", "3d", 0.1294, 0.8706, 0], ["Se", "1a", 0, 0, 0.2633], ["I", "1b", "1/3", "2/3", 0.7931], ["I", "3d", 0.5023, 0.4977, 0.2124], ["Br", "3d", 0.8377, 0.1623, 0.7648]]}}, "values": {"formation_energy_eV_per_atom": -0.813, "energy_above_hull_meV_per_atom": 0, "cohesive_energy_eV_per_atom": 4.27, "band_gap_eV": 0.94, "gap_is_direct": false, "least_direct_gap_eV": 0.95, "density_g_per_cm3": 7.16, "volume_Å3_per_atom": 28.86, "magnetic_order": "none", "formation_energy_with_spin_orbit_eV_per_atom": -0.801, "band_gap_with_spin_orbit_eV": 0.92, "least_direct_gap_with_spin_orbit_eV": 0.93, "dimensions_of_bonding": 2, "is_polar": true, "nearest_neighbours_Å": {"Ta–Se": 2.53, "Ta–Br": 2.56, "Ta–I": 2.89}, "neighbours": {"Ta": "1 Se at 2.53 Å, 2 Br at 2.56 Å, 2 Ta at 2.88 Å and 3 I (2 at 2.89 and 1 at 3.03 Å) [TaSeBr₂I₃ octahedron, angles 79 to 110°]", "Se": "3 Ta at 2.53 Å", "I1": "3 Ta at 3.03 Å", "I2": "2 Ta at 2.89 Å (104° apart)", "Br": "2 Ta at 2.56 Å (69° apart)"}, "lowest_mixture_of_other_formulas": [{"formula": "Ta3SeI7", "space_group": "P6_3mc", "share_of_atoms": 0.571, "formation_energy_eV_per_atom": -0.623, "structure_is_from": "the Materials Project"}, {"formula": "Ta3SeBr7", "space_group": "Cm", "share_of_atoms": 0.429, "formation_energy_eV_per_atom": -1.052, "structure_is_by_analogy": true}], "energy_above_that_mixture_meV_per_atom": -6}, "notes_on_the_results": {"notes": ["Through its 1 Se, 3 I and 2 Br, Ta shares edges with 4 Ta.", "The strongest bonds, judged by their lengths, form layers, and the shortest contact between those is Se–Br at 3.72 Å.", "The relaxed crystal is itself among the listed phases, one from our own calculations.", "No lower state came from starting with parallel or opposed spins.", "The band gap is indirect, from a point near k = (0.33, 0, 0.08) to Γ. The least direct gap lies at M. Here k is in the reciprocal axes of the conventional cell.", "At its size, the gap in r²SCAN+rVV10 is typically 20 to 40% too narrow, by our tests, and can be under half the real one."]}, "run_times": {"relaxation_and_ground_state": ["Our DFT code, r²SCAN+rVV10 single point, 5 runs (11 atoms): from 19 s (144 k-points) to 38 s (36 k-points, spin-polarised) on 4 vCPUs, summing to 2.2 min.", "Our DFT code, r²SCAN+rVV10 relaxation, 2 runs (11 atoms): 15 s (150 k-points, 2 steps) and 21 s (80 k-points, 8 steps) on 16 vCPUs (Intel Xeon).", "Our DFT code, r²SCAN+rVV10 single point with band energies, 2 runs (11 atoms, 5×5×5 k-mesh): 9 s (bands at 42 k-points) and 19 s (bands at 79 k-points) on 16 vCPUs.", "Our DFT code, r²SCAN+rVV10+SOC single point with band energies (11 atoms, 48 k-points, bands at 10 k-points): 20 s on 16 vCPUs (Intel Xeon).", "Together these used 31 vCPU-minutes."]}}